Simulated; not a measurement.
{"subject": "Diffusion of Mg in place of Cu, with one Cu vacancy, along the (112)[1-10] symmetric tilt boundary of CuAl2 (θ phase)", "series": ["Vacancies, alone or with a guest, diffusing along the (112)[1-10] symmetric tilt boundary of CuAl2 (θ phase), in which the moving element changes", "Diffusion of Mg in place of Cu, with one Cu vacancy, along grain boundaries of CuAl2 (θ phase), in which the boundary changes"], "method": "Plane-wave PAW r²SCAN, at a cutoff of 450 eV, with no spin–orbit coupling, zero-point energy, tunnelling or entropy. The periodic cell has 138 sites and one defect, 9.8 Å from its images. Its size is fixed, as are the atoms at its second boundary, 12.1 Å away. The perfect crystal's cell has 96 sites, and meshes that are about as dense. A learned potential proposed the defect's forms and the hops between them, some of several atoms at once, within about 4.5 Å of the boundary. An optimiser of ours then relaxed on r²SCAN's forces the forms that might be lowest, and the forms and saddles of the lowest routes, aiming at 0.03 eV/Å, on 6 k-points and with a Gaussian smearing of 0.25 eV. Those runs had no spin. It passed by those of the host's hops that the potential, corrected by the case's DFT results, put about 0.3 eV or more under their route's top. For some lesser hop it found only a path that stays under the route's top, and no saddle. Hops in which atoms pass from site to site in a ring round the cell, or that take an antisite about half its width from the rest of the defect, were left out. Each relaxed hop was traced from end to end, in steps that move no atom by more than about 1 Å, so a short one may have no points but its ends and its top. No frequencies were calculated. Each energy is a single point on 31 k-points, with a search for lower electronic states, extrapolated from a smearing of 0.15 eV. There the program solves a few k-points and interpolates to the rest, and the search's trials take a coarser mesh. The other methods are such single points on r²SCAN's deciding structures, on 31 k-points, scaled to their own volume of CuAl2: PBEsol (360 eV, lengths × 1.0011) and RPBE (360 eV, lengths × 1.0199). Lengths, charges and moments are r²SCAN's. A route is a chain of hops that carries Mg on without end, at least partly along the named direction, and its migration barrier is its highest point over that defect's lowest form. A guest and its vacancy or extra atom travel together, within about half the cell's width, so routes on which they part are left out. Of the host's atoms only Cu was sent from site to site, so forms and routes with antisites weren't sought, though any that turned up count. They could raise or lower the barrier. Each migration barrier counts from the lowest state in its own cell, so where the boundary binds the mover it can have a higher one than the crystal and still carry more.", "known_errors": "In random cases without a gap, a second search, twice as hard and on another potential, changed the easiest direction's value by 0.03 eV on average (2% of the mean value), and by over 0.1 eV in 4 of 32, and the other direction's by 0.02 eV on average (1% of the mean value), and by over 0.1 eV in 3 of 32. In tests, mostly of metals' grain boundaries, a new search in a cell of about twice the area changed the easiest direction's value by 0.15 eV on average (8% of the mean value), and by over 0.1 eV in 7 of 12, and the other direction's by 0.13 eV on average (6% of the mean value), and by over 0.1 eV in 3 of 11. One ordered boundary or interface at 0 K isn't a real one, which is more disordered and has many routes. ", "lab_check": "Too few measurements could be compared to pass or fail our migration barriers in conducting compounds. The mean error of r²SCAN was 1.56 eV for 3 loosely measured activation energies of guests in films of TiN (205% of their size, with all of ours too high). Such measurements disagree widely, and a film may have open gaps between its grains.", "clean_boundary": {"method": "r²SCAN", "crystal": "θ phase", "disorientation_deg": 59.03, "energy_J_m2": 0.232, "excess_volume_A": 0.06, "roomiest_hole_radius_A": 2.33, "roomiest_hole_radius_in_the_bulk_A": 1.85, "repeat_in_coincidence_cells": 2, "found_by": "A search of 14,672 trials on interatomic potentials, ranked by the learned PET-MAD, varied the grains' slide, the boundary's number of atoms and its repeat, at the crystal's composition. r²SCAN relaxed the lowest candidates, and this is the lowest of those that ended soundly, or the simplest that ties with it."}, "doubts": ["At the boundary a lone Cu vacancy's lowest route passes through antisites in r²SCAN. Those weren't sought systematically beside the guest, so the guest's barrier may be too high, and its values don't compare with that vacancy's.", "Some of these results are doubtful; see the notes after them."], "in_the_perfect_crystal": [{"defect": "Mg in place of Cu, with one Cu vacancy", "searched": {"PET-MAD": {"starts": 111, "forms": 48, "paths": 274}, "r²SCAN": {"forms": 16, "paths": 9, "further_tops_looked_at": 1}}, "forms": [{"form": "A", "Mg": {"neighbours_A": {"Cu": [2.59, 2.63, 2.7], "Al": [2.73, 2.85, 2.94, 2.97, 3.02, 3.04, 3.05, 3.06, 3.08, 3.25]}, "next_atom_beyond_those_A": 3.3, "Voronoi_volume_A3": 16.8, "from_the_nearest_Cu_site_A": 2.54, "Bader_charge_e": 1.57}, "antisites": ["Al on Cu, 6.5 Å from the empty site", "Mg on Al, 4.2 Å from the empty site"], "element_of_the_empty_site": "Cu", "emptiest_Cu_site_before_it_was_emptied": {"neighbours_A": {"Cu": [2.4, 2.4], "Al": [2.56, 2.56, 2.56, 2.56, 2.56, 2.56, 2.56, 2.56]}, "next_atom_beyond_those_A": 4.24, "Voronoi_volume_A3": 12.1}, "nearest_atom_to_that_site_now_A": 0.05, "Mg_to_that_A": 2.68, "host_atoms_well_off_their_sites": 1, "over_the_lowest_form_eV": {"r²SCAN": 0.0}}, {"form": "B", "Mg": {"neighbours_A": {"Cu": [2.54, 2.7], "Al": [2.79, 2.87, 2.9, 2.91, 3.01, 3.03, 3.07, 3.1, 3.1]}, "next_atom_beyond_those_A": 3.29, "Voronoi_volume_A3": 18.0, "from_the_nearest_Cu_site_A": 2.31, "Bader_charge_e": 1.55}, "antisites": ["Al on Cu, 4.9 Å from the empty site", "Mg on Al, 2.6 Å from the empty site"], "element_of_the_empty_site": "Cu", "emptiest_Cu_site_before_it_was_emptied": {"neighbours_A": {"Cu": [2.4, 2.4], "Al": [2.56, 2.56, 2.56, 2.56, 2.56, 2.56, 2.56, 2.56]}, "next_atom_beyond_those_A": 4.24, "Voronoi_volume_A3": 12.1}, "nearest_atom_to_that_site_now_A": 0.03, "Mg_to_that_A": 2.8, "host_atoms_well_off_their_sites": 1, "over_the_lowest_form_eV": {"r²SCAN": 0.01}}, {"form": "C", "Mg": {"neighbours_A": {"Cu": [2.53, 2.76], "Al": [2.72, 2.88, 2.92, 2.95, 2.96, 3.01, 3.02, 3.13, 3.14, 3.16, 3.33, 3.39]}, "next_atom_beyond_those_A": 4.07, "Voronoi_volume_A3": 17.8, "from_the_nearest_Cu_site_A": 2.39, "Bader_charge_e": 1.55}, "antisites": ["Al on Cu, 4.2 Å from the empty site", "Mg on Al, 2.6 Å from the empty site"], "element_of_the_empty_site": "Cu", "emptiest_Cu_site_before_it_was_emptied": {"neighbours_A": {"Cu": [2.4, 2.4], "Al": [2.56, 2.56, 2.56, 2.56, 2.56, 2.56, 2.56, 2.56]}, "next_atom_beyond_those_A": 4.24, "Voronoi_volume_A3": 12.1}, "nearest_atom_to_that_site_now_A": 0.04, "Mg_to_that_A": 2.69, "host_atoms_well_off_their_sites": 1, "over_the_lowest_form_eV": {"r²SCAN": 0.03}}, {"form": "D", "Mg": {"neighbours_A": {"Cu": [2.55, 2.63, 2.65], "Al": [2.76, 2.93, 2.94, 2.94, 3.05, 3.06, 3.15, 3.21]}, "next_atom_beyond_those_A": 3.26, "Voronoi_volume_A3": 18.4, "from_the_nearest_Cu_site_A": 2.37, "Bader_charge_e": 1.56}, "antisites": ["Al on Cu, 2.6 Å from the empty site", "Al on Cu, 4.2 Å from the empty site", "Mg on Al, 2.9 Å from the empty site"], "element_of_the_empty_site": "Al", "emptiest_Cu_site_before_it_was_emptied": {"neighbours_A": {"Cu": [2.4, 2.4], "Al": [2.56, 2.56, 2.56, 2.56, 2.56, 2.56, 2.56, 2.56]}, "next_atom_beyond_those_A": 4.24, "Voronoi_volume_A3": 12.1}, "nearest_atom_to_that_site_now_A": 0.06, "Mg_to_that_A": 2.7, "host_atoms_well_off_their_sites": 2, "over_the_lowest_form_eV": {"r²SCAN": 0.69}}], "main_hops": [{"hop": 1, "between_forms": ["one that isn't listed", "one that isn't listed"], "atoms_that_move_A": [["Cu", 2.31]], "Cu_at_the_top": {"neighbours_A": {"Al": [2.42, 2.43, 2.43, 2.43]}, "next_atom_beyond_those_A": 3.09, "Voronoi_volume_A3": 16.1}, "top_over_the_lowest_form_eV": {"r²SCAN": 0.9}}, {"hop": 2, "between_forms": ["one that isn't listed", "D"], "atoms_that_move_A": [["Al", 2.29]], "Al_at_the_top": {"neighbours_A": {"Cu": [2.38, 2.75], "Al": [2.57, 2.6, 2.68, 2.71]}, "next_atom_beyond_those_A": 3.23, "Voronoi_volume_A3": 18.1}, "top_over_the_lowest_form_eV": {"r²SCAN": 0.9}}, {"hop": 3, "between_forms": ["D", "D"], "atoms_that_move_A": [["Mg", 2.31]], "Mg_at_the_top": {"neighbours_A": {"Cu": [2.41, 2.46]}, "next_atom_beyond_those_A": 2.82, "Voronoi_volume_A3": 19.7, "Bader_charge_e": 1.56}, "top_over_its_two_ends_eV": {"r²SCAN": [0.26, 0.26]}, "top_over_the_lowest_form_eV": {"r²SCAN": 0.95}}], "lowest_route_in_any_direction": {"hops_in_a_repeat": 12, "repeat_A": 4.8, "highest_hop": 3, "migration_barrier_eV": {"r²SCAN": 0.95, "PBEsol": 1.02, "RPBE": 0.87}}}], "at_the_boundary": [{"defect": "Mg in place of Cu, with one Cu vacancy", "searched": {"PET-MAD": {"starts": 716, "forms": 597, "paths": 1110}, "r²SCAN": {"forms": 113, "paths": 74, "further_tops_looked_at": 62}}, "forms": [{"form": "A", "Mg": {"height_A": 1.23, "neighbours_A": {"Cu": [2.59, 2.67, 3.0], "Al": [2.8, 2.83, 2.91, 2.94, 3.02, 3.09, 3.1, 3.12, 3.15, 3.15, 3.17, 3.28, 3.42]}, "next_atom_beyond_those_A": 4.27, "Voronoi_volume_A3": 17.1, "from_the_nearest_Cu_site_A": 2.5}, "antisites": ["Mg on Al, 4.7 Å from the empty site"], "atoms_between_sites": ["Al", "Al", "Al", "Al"], "element_of_the_empty_site": "Cu", "emptiest_Cu_site_before_it_was_emptied": {"height_A": 0.07, "neighbours_A": {"Al": [2.41, 2.54, 2.56, 2.61, 2.66, 2.69, 2.83, 2.87, 2.92], "Cu": [2.5, 2.89]}, "next_atom_beyond_those_A": 3.44, "Voronoi_volume_A3": 13.9}, "nearest_atom_to_that_site_now_A": 1.53, "Mg_to_that_A": 4.73, "host_atoms_well_off_their_sites": 4, "over_the_lowest_form_eV": {"r²SCAN": 0.0}}, {"form": "B", "Mg": {"height_A": 0.74, "neighbours_A": {"Cu": [2.63, 2.8, 2.96], "Al": [2.78, 2.89, 2.94, 2.94, 2.98, 3.0, 3.04, 3.1, 3.13, 3.28, 3.41]}, "next_atom_beyond_those_A": 3.77, "Voronoi_volume_A3": 18.0, "from_the_nearest_Cu_site_A": 2.35}, "antisites": ["Mg on Al, 3.4 Å from the empty site"], "atoms_between_sites": ["Al", "Al", "Al", "Al", "Al"], "element_of_the_empty_site": "Cu", "emptiest_Cu_site_before_it_was_emptied": {"height_A": 0.07, "neighbours_A": {"Al": [2.41, 2.54, 2.56, 2.61, 2.66, 2.69, 2.83, 2.87, 2.92], "Cu": [2.5, 2.89]}, "next_atom_beyond_those_A": 3.44, "Voronoi_volume_A3": 13.9}, "nearest_atom_to_that_site_now_A": 1.61, "Mg_to_that_A": 3.34, "host_atoms_well_off_their_sites": 4, "over_the_lowest_form_eV": {"r²SCAN": 0.04}}, {"form": "C", "Mg": {"height_A": 1.09, "neighbours_A": {"Cu": [2.55, 2.7, 2.94], "Al": [2.73, 2.94, 2.97, 3.01, 3.02, 3.04, 3.07, 3.15, 3.26, 3.26, 3.34]}, "next_atom_beyond_those_A": 3.99, "Voronoi_volume_A3": 18.1, "from_the_nearest_Cu_site_A": 2.34}, "antisites": ["Al on Cu, 3.7 Å from the empty site", "Al on Cu, 4.3 Å from the empty site", "Cu on Al, 4.8 Å from the empty site", "Mg on Al, 2.6 Å from the empty site"], "element_of_the_empty_site": "Cu", "emptiest_Cu_site_before_it_was_emptied": {"height_A": 0.03, "neighbours_A": {"Al": [2.43, 2.46, 2.58, 2.59, 2.62, 2.66, 2.77], "Cu": [2.48, 2.72]}, "next_atom_beyond_those_A": 3.1, "Voronoi_volume_A3": 13.8}, "nearest_atom_to_that_site_now_A": 0.62, "Mg_to_that_A": 4.52, "host_atoms_well_off_their_sites": 3, "over_the_lowest_form_eV": {"r²SCAN": 0.09}}, {"form": "D", "Mg": {"height_A": 1.49, "neighbours_A": {"Cu": [2.51, 2.57, 2.59], "Al": [2.65, 2.89, 2.9, 2.96, 2.96, 2.98]}, "next_atom_beyond_those_A": 3.27, "Voronoi_volume_A3": 17.7, "from_the_nearest_Cu_site_A": 1.98}, "antisites": ["Mg on Al, 2.6 Å from the empty site"], "atoms_between_sites": ["Al", "Al", "Al", "Al", "Al"], "element_of_the_empty_site": "Cu", "emptiest_Cu_site_before_it_was_emptied": {"height_A": 0.03, "neighbours_A": {"Al": [2.43, 2.46, 2.58, 2.59, 2.62, 2.66, 2.77], "Cu": [2.48, 2.72]}, "next_atom_beyond_those_A": 3.1, "Voronoi_volume_A3": 13.8}, "nearest_atom_to_that_site_now_A": 1.51, "Mg_to_that_A": 4.68, "host_atoms_well_off_their_sites": 4, "over_the_lowest_form_eV": {"r²SCAN": 0.26}}, {"form": "E", "Mg": {"height_A": 0.6, "neighbours_A": {"Cu": [2.47, 2.58, 2.68], "Al": [2.78, 2.83, 2.89, 2.92, 3.01, 3.02, 3.07, 3.09]}, "next_atom_beyond_those_A": 3.52, "Voronoi_volume_A3": 17.6, "from_the_nearest_Cu_site_A": 1.47}, "emptiest_Cu_site_before_it_was_emptied": {"height_A": 0.07, "neighbours_A": {"Al": [2.41, 2.54, 2.56, 2.61, 2.66, 2.69, 2.83, 2.87, 2.92], "Cu": [2.5, 2.89]}, "next_atom_beyond_those_A": 3.44, "Voronoi_volume_A3": 13.9}, "nearest_atom_to_that_site_now_A": 1.56, "Mg_to_that_A": 3.82, "host_atoms_well_off_their_sites": 3, "over_the_lowest_form_eV": {"r²SCAN": 0.32}}, {"form": "F", "Mg": {"height_A": 0.62, "neighbours_A": {"Cu": [2.49, 3.05, 3.18], "Al": [2.8, 2.83, 2.84, 2.87, 2.92, 2.98, 2.99, 3.09]}, "next_atom_beyond_those_A": 3.58, "Voronoi_volume_A3": 18.5, "from_the_nearest_Cu_site_A": 0.88}, "emptiest_Cu_site_before_it_was_emptied": {"height_A": 0.03, "neighbours_A": {"Al": [2.43, 2.46, 2.58, 2.59, 2.62, 2.66, 2.77], "Cu": [2.48, 2.72]}, "next_atom_beyond_those_A": 3.1, "Voronoi_volume_A3": 13.8}, "nearest_atom_to_that_site_now_A": 1.52, "Mg_to_that_A": 4.76, "host_atoms_well_off_their_sites": 4, "over_the_lowest_form_eV": {"r²SCAN": 0.89}}, {"form": "G", "Mg": {"height_A": 0.62, "neighbours_A": {"Cu": [2.52, 2.59, 2.7, 2.73], "Al": [2.82, 2.87, 2.9, 2.91, 2.94, 3.11]}, "next_atom_beyond_those_A": 3.22, "Voronoi_volume_A3": 17.3, "from_the_nearest_Cu_site_A": 1.51}, "emptiest_Cu_site_before_it_was_emptied": {"height_A": 0.07, "neighbours_A": {"Al": [2.41, 2.54, 2.56, 2.61, 2.66, 2.69, 2.83, 2.87, 2.92], "Cu": [2.5, 2.89]}, "next_atom_beyond_those_A": 3.44, "Voronoi_volume_A3": 13.9}, "nearest_atom_to_that_site_now_A": 1.49, "Mg_to_that_A": 3.72, "host_atoms_well_off_their_sites": 6, "over_the_lowest_form_eV": {"r²SCAN": 1.68}}], "main_hops": [{"hop": 1, "between_forms": ["F", "D"], "atoms_that_move_A": [["Cu", 3.23], ["Al", 1.13], ["Mg", 1.12]], "Mg_at_the_top": {"height_A": 0.66, "neighbours_A": {"Cu": [2.49, 2.68, 3.28], "Al": [2.67, 2.73, 2.86, 2.88, 2.93, 3.0, 3.15, 3.28, 3.31, 3.32]}, "next_atom_beyond_those_A": 3.96, "Voronoi_volume_A3": 17.4}, "top_over_its_two_ends_eV": {"r²SCAN": [0.95, 1.59]}, "top_over_the_lowest_form_eV": {"r²SCAN": 1.84}}, {"hop": 2, "between_forms": ["one that isn't listed", "one that isn't listed"], "atoms_that_move_A": [["Cu", 2.59]], "Cu_at_the_top": {"height_A": 0.77, "neighbours_A": {"Al": [2.38, 2.4, 2.43, 2.45, 2.56], "Cu": [2.66]}, "next_atom_beyond_those_A": 3.14, "Voronoi_volume_A3": 15.6}, "top_over_the_lowest_form_eV": {"r²SCAN": 1.87}}, {"hop": 3, "between_forms": ["G", "E"], "atoms_that_move_A": [["Cu", 2.55], ["Al", 1.58], ["Al", 1.01], ["Al", 0.81]], "Cu_at_the_top": {"height_A": 0.06, "neighbours_A": {"Al": [2.29, 2.31, 2.43, 2.45, 2.6], "Cu": [2.44]}, "next_atom_beyond_those_A": 2.89, "Voronoi_volume_A3": 14.4}, "top_over_its_two_ends_eV": {"r²SCAN": [0.23, 1.6]}, "top_over_the_lowest_form_eV": {"r²SCAN": 1.91}}], "lowest_route_along_[1-10]": {"hops_in_a_repeat": 48, "repeat_A": {"[1-10]": 8.49, "[11-1]": 4.88}, "highest_hop": 3, "migration_barrier_eV": {"r²SCAN": 1.91, "PBEsol": 1.87, "RPBE": 1.63}}, "lowest_route_along_[11-1]": {"hops_in_a_repeat": 48, "repeat_A": {"[1-10]": 8.49, "[11-1]": 4.88}, "highest_hop": 3, "migration_barrier_eV": {"r²SCAN": 1.91, "PBEsol": 1.87, "RPBE": 1.63}}}], "result": {"in the perfect crystal": {"migration_barrier_eV": {"r²SCAN": 0.95, "PBEsol": 1.02, "RPBE": 0.87}}, "along [1-10]": {"migration_barrier_eV": {"r²SCAN": 1.91, "PBEsol": 1.87, "RPBE": 1.63}}, "along [11-1]": {"migration_barrier_eV": {"r²SCAN": 1.91, "PBEsol": 1.87, "RPBE": 1.63}}, "segregation_energy_eV_negative_if_bound": {"r²SCAN": -1.18, "PBEsol": -1.22, "RPBE": -1.02}, "easiest_top_over_the_lowest_state_in_the_perfect_crystal_eV": {"r²SCAN": 0.73, "PBEsol": 0.65, "RPBE": 0.61}, "easiest_direction_less_the_perfect_crystal_eV": {"r²SCAN": 0.96, "PBEsol": 0.86, "RPBE": 0.75}, "agreement": "The methods agree on the sign. In r²SCAN, PBEsol and RPBE the migration barrier is higher along the boundary. They span 0.21 eV, or 22% of the largest.", "with_the_segregation_energy_counted": {"about": "That difference plus the segregation energy is the change in the activation energy of the flux that this defect carries, while it's dilute and in equilibrium with the perfect crystal. A strongly bound one soon fills its sites, and then gains less. Another defect may carry more.", "easiest_direction_less_the_perfect_crystal_eV": {"r²SCAN": -0.22, "PBEsol": -0.37, "RPBE": -0.26}, "agreement": "The methods agree on the sign. In r²SCAN, PBEsol and RPBE that flux has a lower activation energy along the boundary. They span 0.15 eV, or 41% of the largest."}, "log10_rates": {"about": "The common logarithm of (kT/h) exp(−E/kT), per second, with that migration barrier as E. The prefactor is assumed, and entropies and correlation are left out, so it may be off by a few powers of ten. It's for a defect that is already there.", "at_100_C": {"easiest direction": {"r²SCAN": -12.9, "PBEsol": -12.4, "RPBE": -9.1, "spread": 3.8}, "perfect crystal": {"r²SCAN": 0.1, "PBEsol": -0.9, "RPBE": 1.1, "spread": 2.0}}, "at_400_C": {"easiest direction": {"r²SCAN": -1.2, "PBEsol": -0.9, "RPBE": 0.9, "spread": 2.1}, "perfect crystal": {"r²SCAN": 6.0, "PBEsol": 5.5, "RPBE": 6.6, "spread": 1.1}}}}, "structures": {"of": "Mg in place of Cu, with one Cu vacancy, at the boundary, relaxed in r²SCAN", "cell_A": [[8.4873, 4.8752, 0.0], [0.0, 9.7504, 0.0], [0.0, 0.0, 24.1337]], "boundary_at_z_A": 12.07, "symbols": "Al Al Al Al Al Al Al Al Al Al Al Al Al Al Al Cu Cu Cu Cu Cu Cu Cu Cu Cu Cu Cu Al Al Al Al Al Al Al Al Al Al Al Al Al Al Al Al Al Al Al Al Al Al Al Al Al Al Al Al Al Al Al Al Al Al Al Al Al Al Al Al Al Al Al Al Al Al Al Al Al Al Al Al Al Al Al Al Al Al Al Al Al Al Al Al Al Al Al Al Al Al Al Al Al Al Al Al Al Cu Cu Cu Cu Cu Cu Cu Cu Cu Cu Cu Cu Cu Cu Cu Cu Cu Cu Cu Cu Cu Cu Cu Cu Cu Cu Cu Cu Cu Cu Cu Cu Cu Mg", "lowest_form_A": [[5.26, 6.21, 0.24], [5.37, 11.35, 0.3], [1.02, 3.48, 0.87], [1.04, 8.43, 1.06], [6.68, 4.68, 1.79], [3.84, 9.62, 1.83], [6.82, 9.65, 1.85], [3.94, 4.65, 1.85], [4.6, 9.84, 22.17], [7.44, 8.48, 22.81], [7.35, 13.24, 23.09], [3.24, 3.05, 23.46], [3.14, 7.98, 23.46], [8.26, 5.86, 23.91], [8.46, 10.73, 23.94], [2.21, 10.49, 0.03], [5.4, 8.66, 0.21], [7.33, 7.24, 1.54], [7.44, 12.09, 1.56], [3.24, 7.19, 1.64], [3.24, 2.31, 1.65], [5.28, 12.27, 22.18], [5.28, 7.36, 22.19], [1.08, 7.25, 22.24], [1.07, 2.35, 22.29], [2.49, 5.52, 24.07], [1.12, 5.89, 2.4], [1.08, 1.11, 2.41], [5.34, 12.14, 3.08], [5.32, 7.31, 3.09], [8.25, 13.34, 3.78], [8.25, 8.44, 3.79], [2.42, 3.56, 3.82], [2.43, 8.43, 3.82], [5.35, 4.75, 4.47], [5.34, 9.63, 4.47], [1.08, 1.25, 5.22], [1.11, 6.13, 5.23], [6.7, 7.3, 5.87], [6.71, 12.19, 5.88], [3.99, 7.29, 5.88], [4.0, 2.42, 5.9], [1.09, 8.47, 6.54], [1.1, 3.6, 6.54], [5.37, 4.94, 7.29], [5.34, 9.84, 7.29], [8.24, 11.02, 7.98], [8.25, 6.16, 7.97], [2.44, 11.03, 7.98], [2.43, 6.13, 7.96], [5.35, 7.31, 8.61], [5.38, 12.18, 8.64], [1.1, 8.56, 9.36], [1.08, 3.85, 9.34], [8.23, 8.76, 11.95], [6.79, 5.04, 10.01], [6.64, 9.88, 9.98], [4.12, 5.05, 9.94], [1.08, 6.23, 10.96], [3.98, 0.12, 9.96], [5.44, 12.92, 11.42], [5.32, 7.87, 11.39], [-0.14, 8.75, 11.95], [2.42, 3.99, 11.8], [2.64, 8.66, 12.02], [3.35, 1.56, 12.42], [7.38, 11.1, 12.87], [10.14, 5.07, 14.01], [4.88, 9.65, 13.69], [4.77, 4.82, 13.66], [1.83, 5.07, 14.06], [7.41, 6.19, 12.98], [7.41, 8.63, 14.54], [7.39, 13.49, 14.52], [3.15, 2.42, 15.19], [3.16, 7.31, 15.1], [0.16, 1.31, 15.94], [0.19, 6.17, 15.89], [6.03, 10.99, 15.88], [6.01, 6.11, 15.85], [3.14, 9.82, 16.52], [3.15, 5.0, 16.55], [7.37, 13.37, 17.31], [7.37, 8.5, 17.31], [1.78, 7.32, 17.95], [1.79, 2.44, 17.95], [4.49, 7.32, 17.96], [4.5, 12.2, 17.95], [7.37, 6.15, 18.59], [7.38, 11.02, 18.6], [3.13, 9.7, 19.36], [3.14, 4.83, 19.37], [0.21, 3.59, 20.0], [0.22, 8.48, 20.01], [6.04, 3.65, 20.04], [6.02, 8.54, 20.06], [3.13, 7.36, 20.69], [3.13, 2.48, 20.7], [7.38, 5.94, 21.38], [7.39, 10.93, 21.4], [1.72, 4.74, 21.92], [1.75, 9.65, 21.93], [4.55, 4.92, 22.08], [7.45, 6.05, 3.75], [7.49, 10.94, 3.8], [3.23, 6.02, 3.8], [3.22, 10.92, 3.83], [7.48, 4.87, 5.87], [7.47, 9.75, 5.87], [3.21, 9.74, 5.9], [3.23, 4.85, 5.89], [7.48, 13.44, 7.99], [7.46, 8.57, 7.96], [3.21, 8.55, 7.97], [3.23, 3.69, 7.98], [3.33, 2.53, 10.12], [3.24, 7.34, 10.08], [7.38, 7.43, 10.11], [7.46, 12.2, 10.17], [3.26, 6.28, 12.39], [1.06, 7.39, 13.62], [1.14, 2.58, 13.56], [5.3, 7.24, 13.7], [5.29, 12.12, 13.7], [1.01, 8.54, 15.87], [1.02, 3.66, 15.86], [5.24, 8.53, 15.85], [5.25, 3.66, 15.83], [1.01, 9.76, 17.94], [1.02, 4.88, 17.94], [5.25, 4.88, 17.95], [5.24, 9.76, 17.96], [1.0, 1.22, 20.03], [1.0, 6.09, 20.02], [5.26, 6.12, 20.04], [5.25, 10.98, 20.06], [9.54, 6.2, 10.84]], "top_of_the_easiest_route_A": [[5.26, 6.21, 0.24], [5.37, 11.35, 0.3], [1.02, 3.48, 0.87], [1.04, 8.43, 1.06], [6.68, 4.68, 1.79], [3.84, 9.62, 1.83], [6.82, 9.65, 1.85], [3.94, 4.65, 1.85], [4.6, 9.84, 22.17], [7.44, 8.48, 22.81], [7.35, 13.24, 23.09], [3.24, 3.05, 23.46], [3.14, 7.98, 23.46], [8.26, 5.86, 23.91], [8.46, 10.73, 23.94], [2.21, 10.49, 0.03], [5.4, 8.66, 0.21], [7.33, 7.24, 1.54], [7.44, 12.09, 1.56], [3.24, 7.19, 1.64], [3.24, 2.31, 1.65], [5.28, 12.27, 22.18], [5.28, 7.36, 22.19], [1.08, 7.25, 22.24], [1.07, 2.35, 22.29], [2.49, 5.52, 24.07], [1.15, 5.87, 2.38], [1.1, 1.11, 2.4], [5.37, 12.14, 3.07], [5.34, 7.32, 3.08], [8.28, 13.35, 3.75], [8.29, 8.44, 3.77], [2.45, 3.55, 3.82], [2.46, 8.43, 3.83], [5.4, 4.75, 4.44], [5.41, 9.64, 4.45], [1.14, 1.26, 5.2], [1.17, 6.13, 5.21], [6.78, 7.31, 5.87], [6.77, 12.19, 5.86], [4.1, 7.32, 5.82], [4.07, 2.42, 5.86], [1.2, 8.5, 6.5], [1.18, 3.59, 6.52], [5.44, 4.94, 7.26], [5.45, 9.87, 7.28], [8.4, 11.03, 7.84], [8.31, 6.16, 7.94], [2.54, 11.03, 7.96], [2.68, 6.16, 7.86], [5.47, 7.3, 8.6], [5.49, 12.21, 8.65], [1.26, 8.83, 9.32], [1.17, 3.58, 9.28], [6.86, 9.97, 9.98], [6.86, 4.98, 9.99], [4.15, 9.93, 9.97], [4.19, 5.01, 9.99], [1.44, 6.1, 10.16], [1.08, 1.33, 10.9], [3.29, 11.36, 12.46], [5.45, 7.98, 11.39], [0.04, 8.72, 11.95], [-0.39, 3.88, 12.1], [2.82, 8.62, 12.11], [2.3, 4.0, 11.76], [7.21, 10.81, 13.84], [7.24, 6.11, 12.71], [1.51, 9.86, 13.94], [4.53, 4.76, 13.73], [1.46, 5.22, 13.93], [4.7, 9.64, 13.85], [7.26, 8.2, 14.6], [7.24, 13.57, 14.48], [3.0, 2.39, 15.27], [2.94, 7.37, 14.94], [0.12, 1.27, 15.95], [0.11, 6.2, 16.07], [5.86, 11.02, 16.08], [5.89, 6.06, 15.87], [3.04, 9.76, 16.54], [3.02, 5.05, 16.52], [7.27, 13.39, 17.33], [7.3, 8.48, 17.33], [1.72, 7.34, 17.97], [1.69, 2.44, 17.95], [4.4, 7.3, 18.0], [4.36, 12.22, 18.05], [7.32, 6.16, 18.62], [7.31, 11.01, 18.63], [3.06, 9.7, 19.38], [3.08, 4.83, 19.39], [0.17, 3.59, 20.03], [0.18, 8.48, 20.04], [6.0, 3.65, 20.05], [5.99, 8.53, 20.07], [3.11, 7.37, 20.7], [3.1, 2.48, 20.71], [7.35, 5.93, 21.4], [7.36, 10.92, 21.42], [1.72, 4.74, 21.92], [1.74, 9.65, 21.93], [4.53, 4.92, 22.09], [7.48, 6.06, 3.73], [7.53, 10.95, 3.79], [3.26, 6.03, 3.8], [3.26, 10.92, 3.81], [7.54, 4.88, 5.83], [7.55, 9.73, 5.86], [3.3, 9.76, 5.86], [3.3, 4.84, 5.86], [7.59, 13.46, 7.92], [7.55, 8.59, 7.98], [3.35, 8.6, 7.93], [3.34, 3.66, 7.96], [3.33, 2.48, 10.13], [7.5, 7.38, 10.15], [11.92, 12.32, 10.05], [8.55, 11.15, 12.01], [3.16, 6.21, 12.29], [-0.74, 7.39, 10.0], [1.06, 2.51, 13.55], [5.11, 7.19, 13.66], [5.14, 12.1, 13.91], [0.87, 8.54, 15.86], [0.93, 3.69, 15.84], [5.12, 8.44, 15.91], [5.1, 3.68, 15.92], [0.94, 9.74, 17.96], [0.96, 4.86, 17.97], [5.16, 4.89, 18.0], [5.16, 9.72, 18.0], [0.96, 1.21, 20.04], [0.96, 6.1, 20.04], [5.22, 6.12, 20.07], [5.22, 10.98, 20.08], [5.69, 2.89, 11.54]]}, "notes_on_the_results": {"doubts": ["For Mg in place of Cu, with one Cu vacancy, at the boundary: in this narrow cell it can travel through its periodic image, by a closed row of displaced atoms or by leaving a part of itself behind, which is no lone defect's route. Such forms, and the hops whose proposed paths do so, were set aside. ", "For Mg in place of Cu, with one Cu vacancy, at the boundary: its lowest form has an atom on another element's site, and might come apart. Such forms weren't sought systematically, so other cells may have one that was missed. In r²SCAN, at the relaxations' settings, it lies 0.24 eV under the lowest relaxed form with none, from which its barriers would be that much lower. The relaxed hops of its routes don't pass that form, so its barriers assume equilibrium between the forms, and leaving it may take more.", "For Mg in place of Cu, with one Cu vacancy, at the boundary: its route along [1-10] passes a form with an atom on another element's site, and such routes weren't sought systematically.", "For Mg in place of Cu, with one Cu vacancy, at the boundary: its route along [11-1] passes a form with an atom on another element's site, and such routes weren't sought systematically.", "For Mg in place of Cu, with one Cu vacancy, in the perfect crystal: its lowest form has an atom on another element's site, and might come apart. Such forms weren't sought systematically, so other cells may have one that was missed. In r²SCAN, at the relaxations' settings, it lies 0.79 eV under the lowest relaxed form with none, from which its barriers would be that much lower. Its routes don't pass that form, so its barriers assume equilibrium between the forms, and leaving it may take more.", "For Mg in place of Cu, with one Cu vacancy, in the perfect crystal: its route in any direction passes a form with an atom on another element's site, and such routes weren't sought systematically."]}, "run_times": ["search for forms and paths on the learned potential PET-MAD, 3 runs (95 to 137 atoms): 37 to 7,716 s each on 16 vCPUs (AMD EPYC).", "r²SCAN relaxations of forms, paths and saddles in the DFT code, 45 runs (95 to 137 atoms): 10 to 266 s each on one H100.", "force constants on the learned potential PET-MAD, from which DFT's optimiser starts, 38 runs (95 to 137 atoms): 22 to 439 s each on 8 vCPUs (AMD EPYC, Intel Xeon).", "search for forms and paths on the learned potential PET-MAD, 33 runs (95 to 137 atoms): 3 to 3,410 s each on 8 vCPUs (AMD EPYC, Intel Xeon).", "r²SCAN single point, with a search for lower electronic states, in the DFT code, 10 runs (137 atoms): 28 to 39 s each on one H100.", "PBEsol stresses of the perfect crystal, for its lattice, in the DFT code (6 atoms): 51 s on 16 vCPUs (AMD EPYC).", "PBEsol single point, with a search for lower electronic states, in the DFT code, 4 runs (137 atoms): 16 to 32 s each on one H100.", "RPBE stresses of the perfect crystal, for its lattice, in the DFT code (6 atoms): 49 s on 16 vCPUs (AMD EPYC).", "RPBE single point, with a search for lower electronic states, in the DFT code, 5 runs (137 to 138 atoms): 16 to 30 s each on one H100.", "r²SCAN single point, with a search for lower electronic states, in the DFT code (138 atoms): 25 s on one H200.", "PBEsol single point, with a search for lower electronic states, in the DFT code (138 atoms): 15 s on one H200.", "r²SCAN relaxations of forms, paths and saddles in the DFT code, 12 runs (95 atoms): 163 to 584 s each on 8 vCPUs (AMD EPYC 9755).", "r²SCAN single point, with a search for lower electronic states, in the DFT code, 8 runs (95 to 96 atoms): 247 to 579 s each on 8 vCPUs (AMD EPYC, AMD EPYC 9755).", "PBEsol single point, with a search for lower electronic states, in the DFT code, 5 runs (95 to 96 atoms): 120 to 202 s each on 8 vCPUs (AMD EPYC, AMD EPYC 9755).", "RPBE single point, with a search for lower electronic states, in the DFT code, 5 runs (95 to 96 atoms): 129 to 211 s each on 8 vCPUs (AMD EPYC, AMD EPYC 9755)."]}